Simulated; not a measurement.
{"reaction": "ZrCl3(OSiH3) → ZrCl2(OSiH3) + Cl", "what": "Loss of Cl from trichloro(siloxo)zirconium as a radical, in the gas", "ligands": {"OSiH3": "siloxo"}, "about": "Each species is calculated as one uncharged molecule in vacuum, in its lowest form found, whatever its form in a real solid, liquid or vapour. Molecules are chosen to fill series, and some have never been made.", "series": ["Loss of Cl from MCl3(OSiH3) as a radical, in the gas", "Loss of Cl from ZrCl3Z as a radical, in the gas"], "method": {"program": "The DFT code, in Gaussian basis sets, with all electrons and scalar relativity (X2C).", "structures": "Shapes, conformers and spins were searched with the learned potential OrbMol-v2. The lowest few of each spin were then relaxed in PBE0-D3(BJ), which also gave the harmonic vibrations. That used x2c-TZVPPall on C and H, and the energies' basis on other atoms.", "energies": "Single points on those structures, each with a search for lower electronic states, in x2c-TZVPPall (quadruple zeta from K on) with added diffuse functions, and with no counterpoise correction. Open shells are unrestricted, and so is a singlet where that lowers it. Each species has the spin that is lowest in ωB97M-V, which is the main method. ωB97M(2) is a double hybrid. Its second-order term can fail badly for a partly filled d shell, above all in the first row.", "CCSD(T)": "On restricted Hartree–Fock orbitals, in x2c-TZVPPall, plus MP2's change on going to x2c-QZVPPall with added diffuse functions. Hf to Hg instead have cc-pwCVTZ-PP and cc-pwCVQZ-PP, with core potentials. The valence is correlated, with any shells just under it, and the rest is frozen. It isn't extrapolated to a complete basis.", "thermal_terms": "An ideal gas at 1 bar, of rigid rotors with PBE0-D3(BJ)'s unscaled harmonic vibrations. The entropy of modes under about 100 cm⁻¹ is damped by Grimme's formula. Only one conformer counts, so entropies and free energies of floppy molecules are rough. All the methods share these terms, and the spin–orbit shift.", "charges_and_bond_orders": "Intrinsic charges and spin populations come from the DFT code's own form of intrinsic atomic orbitals, and bond orders are Wiberg–Mayer indices in similar orbitals.", "spin_orbit_coupling": "Its shift is that of self-consistent two-component PBE0, in a triple-zeta basis with spin–orbit core potentials on heavy atoms. A light degenerate radical has its first-order lowering instead, and a free F, Cl or Br atom has its hydride's shift plus that lowering (an atom's from the DFT code's built-in PBE atom)."}, "check_against_measurements": "This reaction counts as unchecked, as the check had too few cases like it. On 30 measured transition metals' bond enthalpies (nearly all to F, Cl or methyl, and none of them to Zr or Hf), ωB97M-V is off by a mean of 18 kJ/mol (4.8%), and passes the marks that were set beforehand.", "check_of_the_search": "Of 139 random reactions that were searched again, with 2.5 times the effort and other random starts, 0 of 263 species and 2 of 32 saddles came out over 4 kJ/mol lower. The largest fall in a barrier was 41 kJ/mol (13%). The reaction enthalpies moved by a mean of 0.1 kJ/mol (0.04%). That leaves out 1 whose repeat hadn't ended.", "products_less_reactants": {"enthalpy_at_298_K_kJ_per_mol": {"ωB97M-V": 483.6, "PBE0-D3(BJ)": 482.1, "r²SCAN-D4": 488.5, "ωB97M(2)": 482.2, "CCSD(T)": 478.8}, "agreement": "The 5 values agree on its sign. They span 10 kJ/mol, or 2% of ωB97M-V's.", "its_parts_kJ_per_mol": {"ωB97M-V electronic energy": 489.7, "spin–orbit shift": -3.8, "PBE0-D3(BJ) zero-point energy": -4.5, "heating to 298 K": 2.2}, "PBE0-D3(BJ)_entropy_at_298_K_J_per_mol_K": 147, "ωB97M-V_Gibbs_energy_at_1_bar_kJ_per_mol": {"298 K": 440, "500 K": 410, "700 K": 380}, "D3(BJ)_dispersion's_part_of_PBE0's_value_kJ_per_mol": 8.2}, "the_broken_bond_in_PBE0-D3(BJ)": {"ligand": "Cl", "distances_Å": {"Zr–Cl": 2.335}, "bond_order": 1.0, "relaxed_force_constant_N_per_m": 236, "ligand's_intrinsic_charge_e": -0.36, "ligand's_Bader_charge_e": -0.62, "electronic_energy_to_part_the_unrelaxed_fragments_kJ_per_mol": 512, "their_relaxation_afterwards_kJ_per_mol": {"the rest": -24, "the ligand": 0}}, "ceilings_on_the_rate": {"method": "A rough ceiling, as no path was searched: the equilibrium constant, times the rate at which the two products would rejoin if every collision of hard spheres 5 Å across did so, and at most kT/h. A barrier to rejoining, a change of spin or the need to line up makes the real rate lower, perhaps by powers of ten. It's the forward rate alone, in the high-pressure limit, so a small molecule at a reactor's pressure can be far slower, and a surface far faster. The rates aren't checked against measurements, and an error of 10 kJ/mol changes one 8-fold at 300 °C. The methods share their entropies, whose error can be tenfold too, and isn't in the spread.", "200 °C": {"log10_of_the_rate_per_s": {"ωB97M-V": -35.8, "PBE0-D3(BJ)": -35.7, "r²SCAN-D4": -36.4, "ωB97M(2)": -35.7, "CCSD(T)": -35.3}, "spread_across_methods_in_powers_of_ten": 1.1, "in_ωB97M-V": {"set_by": "the products' parting", "ΔH_kJ_per_mol": 484, "log10_of_the_prefactor_of_exp(−ΔH/RT)_per_s": 17.6}}, "300 °C": {"log10_of_the_rate_per_s": {"ωB97M-V": -26.5, "PBE0-D3(BJ)": -26.4, "r²SCAN-D4": -27.0, "ωB97M(2)": -26.4, "CCSD(T)": -26.1}, "spread_across_methods_in_powers_of_ten": 0.9, "in_ωB97M-V": {"set_by": "the products' parting", "ΔH_kJ_per_mol": 483, "log10_of_the_prefactor_of_exp(−ΔH/RT)_per_s": 17.5}}, "400 °C": {"log10_of_the_rate_per_s": {"ωB97M-V": -20.0, "PBE0-D3(BJ)": -19.9, "r²SCAN-D4": -20.4, "ωB97M(2)": -19.9, "CCSD(T)": -19.6}, "spread_across_methods_in_powers_of_ten": 0.8, "in_ωB97M-V": {"set_by": "the products' parting", "ΔH_kJ_per_mol": 483, "log10_of_the_prefactor_of_exp(−ΔH/RT)_per_s": 17.5}}}, "species": [{"species": "ZrCl3(OSiH3)", "name": "trichloro(siloxo)zirconium", "formula": "H3Cl3OSiZr", "spin": "singlet", "starts_relaxed": {"by the learned potential": 16, "by DFT, until clearly higher": 2}, "in_PBE0-D3(BJ)": {"bonds_to_the_centre": [{"ligand": "Cl", "count": 3, "distances_Å": {"Zr–Cl": 2.335}, "bond_order": 1.0, "relaxed_force_constant_N_per_m": 236, "ligand's_intrinsic_charge_e": -0.36}, {"ligand": "OSiH3", "count": 1, "distances_Å": {"Zr–O": 1.89}, "bond_order": 1.08, "relaxed_force_constant_N_per_m": 419, "ligand's_intrinsic_charge_e": -0.31}], "angles_degrees": {"Cl–Zr–Cl": [110, 111], "Cl–Zr–O": [108]}, "centre's_charge_e": {"intrinsic": 1.39, "Bader": 2.46}, "dipole_moment_D": 2.15, "highest_filled_level_eV": -9.39, "orbital_gap_eV": 7.29, "zero_point_energy_kJ_per_mol": 86.2, "entropy_at_298_K_J_per_mol_K": 429, "strongest_harmonic_infrared_bands_[cm⁻¹,km/mol]": [[419, 241], [717, 101], [946, 982], [1035, 337], [2241, 280]], "atoms_Å": "Zr 0.000 0.000 0.000; Cl 1.809 0.310 1.443; Cl -1.409 1.861 0.044; Cl -1.179 -1.933 0.571; Si 1.252 -0.381 -3.292; O 0.667 -0.204 -1.756; H 0.755 0.742 -4.121; H 2.732 -0.366 -3.239; H 0.770 -1.673 -3.836"}}, {"species": "ZrCl2(OSiH3)", "name": "dichloro(siloxo)zirconium", "formula": "H3Cl2OSiZr", "spin": "doublet", "⟨S²⟩_in_ωB97M-V": 0.751, "starts_relaxed": {"by the learned potential": 24, "by DFT, until clearly higher": 5}, "in_PBE0-D3(BJ)": {"bonds_to_the_centre": [{"ligand": "Cl", "count": 2, "distances_Å": {"Zr–Cl": 2.347}, "bond_order": 0.97, "relaxed_force_constant_N_per_m": 221, "ligand's_intrinsic_charge_e": -0.4}, {"ligand": "OSiH3", "count": 1, "distances_Å": {"Zr–O": 1.906}, "bond_order": 1.05, "relaxed_force_constant_N_per_m": 390, "ligand's_intrinsic_charge_e": -0.35}], "angles_degrees": {"Cl–Zr–Cl": [123], "Cl–Zr–O": [118]}, "centre's_charge_e": {"intrinsic": 1.15, "Bader": 1.98}, "centre's_intrinsic_spin_population": 1.04, "dipole_moment_D": 2.01, "highest_filled_level_eV": -5.83, "orbital_gap_eV": 3.61, "zero_point_energy_kJ_per_mol": 81.7, "entropy_at_298_K_J_per_mol_K": 411, "strongest_harmonic_infrared_bands_[cm⁻¹,km/mol]": [[416, 125], [719, 94], [952, 960], [1030, 314], [2233, 306]], "atoms_Å": "Zr 0.000 0.000 0.000; Cl -2.148 0.750 -0.578; Cl 0.536 -0.900 2.101; Si 2.583 0.245 -2.430; O 1.385 0.139 -1.303; H 2.029 -0.103 -3.761; H 3.103 1.634 -2.449; H 3.671 -0.697 -2.076"}}, {"species": "Cl", "name": "chlorine atom", "formula": "Cl", "smiles": "[Cl]", "spin": "doublet", "⟨S²⟩_in_ωB97M-V": 0.752}], "run_times": ["search over shapes, conformers and spins, with the learned potential OrbMol-v2, 2 runs (8 to 9 atoms): 22 to 33 s each on 4 vCPUs (AMD EPYC).", "PBE0-D3(BJ) relaxations and vibrations, in the DFT code, 3 runs (1 to 9 atoms): 5 to 1,324 s each on 4 vCPUs (AMD EPYC, Intel Xeon).", "single points in four functionals, with PBE0's charges and bond orders, in the DFT code, 3 runs (1 to 9 atoms): 7 to 159 s each on 4 vCPUs (AMD EPYC, Intel Xeon).", "PBE0 single points without and with spin–orbit coupling, in the DFT code, 3 runs (2 to 9 atoms): 3 to 75 s each on 4 vCPUs (AMD EPYC).", "CCSD(T) in a triple-zeta basis, and MP2 in a quadruple-zeta one, in the DFT code, 2 runs (8 to 9 atoms): 79 to 278 s each on 16 vCPUs (AMD EPYC).", "CCSD(T) in a triple-zeta basis, and MP2 in a quadruple-zeta one, in the DFT code (1 atoms): 4 s on 4 vCPUs (AMD EPYC).", "PBE0-D3(BJ) single points of the two unrelaxed fragments, in the DFT code (8 atoms): 16 s on 4 vCPUs (AMD EPYC)."]}